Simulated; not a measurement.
{"formula": "ScCr6Ge6", "space_group": "Amm2", "property": "vacancy", "of": {"defect": "Ge vacancy", "site": ["Ge", "4e", 0.5, 0.1647, 0.5141], "charge": 0}, "method": {"name": "r²SCAN supercell, relaxed in a fixed cell", "program": "dft", "known_error": "In 25 pure metals the vacancy's energy was 0.3 eV from the measured one on average and up to 1.1 eV off; no alloy or metallic compound was checked, and of magnetic compounds only two oxides, whose O vacancies were 0.3 and 0.9 eV too high."}, "notes": ["It is in an antiferromagnetic supercell of 52 atoms that repeats every 9.7 Å.", "In the compound the chemical potential of Ge is at most its element's, and wherever it is lower, the vacancy costs less by as much.", "An element's sites are numbered in the order in which the structure lists them.", "The remaining notes are on the crystal's structure and ground state.", "r²SCAN can give a metal moments that are too large, or that the real one lacks, and can choose the wrong order.", "r²SCAN's large moments on Cr made several metals' volumes over 5% too large in our tests."], "caution": "The crystal's structure or ground state is in some doubt; see the notes after the results.", "structure": {"cell": {"a": 8.241, "b": 9.246, "c": 5.19}, "sites": [["Sc", "2a", 0, 0, 0], ["Cr", "4c", 0.2519, 0, 0.4785], ["Cr", "8f", 0.2491, 0.2433, 0.2612], ["Ge", "4c", 0.3419, 0, 0.9791], ["Ge", "4d", 0, 0.1608, 0.5095], ["Ge", "4e", 0.5, 0.1647, 0.5141]], "relaxed_in": "r²SCAN", "starting_structure": "a calculated one from the Materials Project"}, "values": {"formation_energy_with_its_atom_put_in_its_element_eV": 2.08, "the_same_with_no_atom_moved_eV": 2.17, "element_as": "Ge (space group Fd-3m)", "change_of_net_moment_muB": 1.0}, "ground_state": {"method": "r²SCAN", "program": "dft", "energy_above_hull_meV_per_atom": 0, "magnetic_order": "antiferromagnetic"}, "notes_on_the_results": {"notes": ["Of the sites that DFT relaxed, the cheapest is Ge3.", "Relaxing moves the nearest atoms: 6 Cr by 0.02 Å inwards on average; 3 Ge by between 0.08 Å inwards and 0.03 Å outwards.", "A learned potential (PET-OMat) gave DFT its first guesses, and found no other low minimum by pushing the atoms around this vacancy. Also relaxed: Ge1, 0.12 eV higher (its largest move is Ge's 0.33 Å); Ge2, 0.22 eV higher (its largest move is Ge's 0.11 Å). Part of that comparison is only on the relaxation's coarser k-points.", "The remaining notes are on the crystal's structure and ground state.", "The crystal's relaxation began in space group P6/mmm with 13 atoms in the primitive cell, and didn't keep that symmetry.", "A non-collinear magnetic order, of which none was calculated, is likely to be lower."]}, "run_times": {"this_property": ["The learned potential PET-OMat, relaxations of a supercell with a vacancy (51 atoms, 3 defect positions): 27 s on 16 vCPUs (Intel Xeon).", "r²SCAN relaxation in a fixed cell, 5 runs (3×3×3 k-mesh, spin-polarised): from 81 s (51 atoms, 7 steps) to 3.1 min (51 atoms, 6 steps) on 16 vCPUs, summing to 11 min.", "r²SCAN single point, 7 runs (spin-polarised): from 15 s (26 atoms, 54 k-points) to 10 min (51 atoms, 6×6×6 k-mesh) on 16 vCPUs, summing to 19 min.", "Together these used 8.1 vCPU-hours.", "Its runs, timed or not, include those on the perfect crystal, but not any shared ones behind its element's energy."]}}